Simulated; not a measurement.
{"formula": "Cd4ZnS5", "space_group": "R3m", "property": "point defect", "of": {"defect": "S on Zn's site"}, "method": {"name": "r²SCAN supercell at one k-point, searched from several starting structures in PBEsol, corrected for its size, and set against HSE06's band edges", "program": "VASP 6.6.1, with our DFT code for the band edges and the permittivity, and pydefect 0.10.1 for the correction", "known_error": "This sort of defect wasn't checked systematically, but donors' levels deeper than 0.1 eV were 0.4 eV from measured ones on average, and anion vacancies' 0.6 eV; formation energies were 0.5 eV off for Schottky and Frenkel pairs, nearly all in halides, and a like calculation of neutral oxygen vacancies was 0.8 eV off."}, "notes": ["Charges from +4 to −2 were calculated, in a supercell of 70 atoms whose images lie 10.8 Å apart. There, at one mean-value k-point, away from Γ, VASP relaxed 27 defect structures with PBEsol, and then, with r²SCAN, the best at each charge that the defect held. A relaxation stops, often at its first step in the second functional, once it is predicted to gain under 4 meV more in the first or 8 meV in the second, and that gain is counted. One that runs out of steps may have up to 50 meV left. The size correction (after Kumagai and Oba) uses a static permittivity of 8.9 to 9.4 by axis.", "The remaining notes are on the crystal's structure and ground state.", "The gap in r²SCAN is typically 20 to 30% too narrow, by our tests."], "caution": "Some of these results are doubtful; see the notes after them.", "structure": {"cell": {"a": 4.078, "c": 50.371}, "sites": [["Cd", "3a", 0, 0, 0], ["Cd", "3a", 0, 0, 0.1963], ["Cd", "3a", 0, 0, 0.4019], ["Cd", "3a", 0, 0, 0.5981], ["Zn", "3a", 0, 0, 0.7988], ["S", "3a", 0, 0, 0.0503], ["S", "3a", 0, 0, 0.2465], ["S", "3a", 0, 0, 0.4524], ["S", "3a", 0, 0, 0.6484], ["S", "3a", 0, 0, 0.8449]], "relaxed_in": "r²SCAN", "starting_structure": "a calculated one from the Alexandria database"}, "values": {"host_band_gap_eV": 2.2, "stable_charges": [2, 1, 0, -1, -2], "transition_levels": [{"charges": "+2/+1", "above_valence_band_eV": 0.04, "below_conduction_band_eV": 2.15}, {"charges": "+1/0", "above_valence_band_eV": 0.65, "below_conduction_band_eV": 1.55}, {"charges": "0/-1", "above_valence_band_eV": 1.81, "below_conduction_band_eV": 0.39}, {"charges": "-1/-2", "above_valence_band_eV": 1.87, "below_conduction_band_eV": 0.33}], "formation_energy_with_fermi_level_at_valence_band_top_eV": {"+2": 0.63, "+1": 0.67, "0": 1.32, "-1": 3.13, "-2": 5.0}, "formation_energy_with_fermi_level_in_mid_gap_eV": 1.32, "growth_for_these_energies": {"favours_the_defect": "most", "chemical_potentials_from_elements_at_0_K_eV": {"S": 0.0, "Zn": -1.96}, "in_equilibrium_with": ["the phases into which the crystal would decompose, in its place", "elemental S", "solid ZnS from the Materials Project"]}, "opposite_growth": {"chemical_potentials_from_elements_at_0_K_eV": {"S": -1.62, "Zn": -0.34}, "in_equilibrium_with": ["the phases into which the crystal would decompose, in its place", "elemental Cd", "solid CdS from the Materials Project", "solid ZnS from the Materials Project"], "adds_to_formation_energy_eV": 3.24}, "unpaired_electrons": {"+2": 0, "+1": 1, "0": 0, "-1": 1, "-2": 0}, "capture_of_a_carrier": {"charge_before": 1, "captures": "electron", "zero_phonon_line_eV": 1.55, "relaxation_energy_eV": 0.45, "mean_phonon_energy_meV": 23, "huang_rhys_factor": null, "classical_barrier_to_nonradiative_capture_eV": 0.68, "emission_peak_if_radiative_eV": 1.1, "emission_width_at_300_K_eV": 0.37}}, "ground_state": {"method": "r²SCAN", "program": "our DFT code", "energy_above_hull_meV_per_atom": 24, "magnetic_order": "none"}, "notes_on_the_results": {"notes": ["Aligned by the mean electrostatic potential, HSE06's valence-band top lies 0.39 eV below r²SCAN's, and its conduction-band bottom 0.20 eV above r²SCAN's, whose gap is 1.61 eV with the supercell's settings. Unless it is said below, a deep level stays put while those edges move, so its depth changes by that edge's shift.", "At a charge of +2, it has 2 S at 1.98 to 2.11 Å, where Zn had 4 S at 2.33 to 2.44 Å (of which 2 S are now 2.74 to 2.87 Å away). At a charge of +1, with one unpaired electron and 74% of the atoms' spin on three S, it has 2 S at 2.08 Å, where Zn had 4 S at 2.33 to 2.44 Å (of which 2 S are now 3.06 to 3.10 Å away), and lies 0.5 Å off the site. At a charge of 0, it has 2 S at 2.12 to 2.17 Å, where Zn had 4 S at 2.33 to 2.44 Å (of which 2 S are now 2.91 to 3.53 Å away), and lies 0.9 Å off the site. At a charge of −1, with one unpaired electron and 59% of the atoms' spin on one S, it has 1 S at 2.10 Å, where Zn had 4 S at 2.33 to 2.44 Å (of which 3 S are now 2.83 to 3.62 Å away), and lies 1.2 Å off the site. At a charge of −2, it has 1 S at 2.11 Å and 1 Cd at 2.50 Å, where Zn had 4 S at 2.33 to 2.44 Å (of which 3 S are now 3.18 to 3.69 Å away), and lies 1.7 Å off the site, and one S atom has moved 1.0 Å away from the defect's site.", "These energies put the crystal 24 meV per atom above its competing phases of other formulas, which is within the functional's error, so it is taken as level with them, which narrows the chemical potentials' range or fixes them.", "At a charge of +1 the defect can capture an electron from the conduction-band bottom, which frees 1.55 eV. The atoms then move, by 10.0 amu^½ Å in mass-weighted distance, and give 0.45 eV to phonons, so the emission peaks at 1.10 eV. Of that relaxation, 0.11 eV is the correction for the cell's size, mostly for the ions' polarisation beyond it. The motion and its forces are only those within the cell. By the forces that set off that motion, the phonons' mean energy is 23 meV, and so the Huang–Rhys factor is 19. That makes the band 0.24 eV wide at half its height in the cold, and 0.37 eV at 300 K. The two states' parabolas cross 0.68 eV up, which is the classical barrier to capture without light. Any error in HSE06's gap passes into these energies. Stiff modes rule the phonons' mean energy, and far softer ones the atoms' motion, so that Huang–Rhys factor can't be trusted. In our tests in GaN, this method's emission peaks were 0.15 to 0.9 eV too low.", "That near the valence-band top, and at so high a charge, (+2/+1) may not lie in the gap at all, given the error of the correction for the cell's size.", "The level (+2/+1) lies inside r²SCAN's own valence band, and would leave the gap if it moved with that edge to HSE06's. The charge −1 is stable by only 0.03 eV, which is within this method's error, so it may not be stable at all. Only the nearest neighbours are listed, so longer bonds may be left out."]}, "run_times": {"this_property": ["Our DFT code, r²SCAN single point (10 atoms, 49 k-points): 5 s on 4 vCPUs (AMD EPYC 9R45).", "Our DFT code, HSE06 single point (10 atoms, 49 k-points): 45 s on 16 vCPUs (AMD EPYC).", "Our DFT code, r²SCAN single point with band energies (10 atoms, 100 k-points, bands at 4 k-points): 14 s on 4 vCPUs (Intel Xeon 6975P-C).", "Our DFT code, r²SCAN DFPT Γ-point phonons, permittivity and Born charges with their ground state (10 atoms, 100 k-points, further k-points of its own for the field's response): 55 s on 16 vCPUs (AMD EPYC).", "pydefect, finite-size charge corrections, 26 runs: 2 to 4 s each on 4 vCPUs, summing to 64 s.", "Its runs, timed or not, include those on the perfect crystal, and any on an element, but not those behind its hull of competing phases."]}}